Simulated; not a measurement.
{"formula": "ThCoGa", "space_group": "P-62m", "property": "surface energy and work function", "of": {"face": "(1 1 -2 1)", "terminations": ["Ga, with Co at 0.11 Å beneath it as cut", "2 Co, with 2 Th at 0.21 Å beneath it as cut"]}, "method": {"name": "r²SCAN on a slab", "program": "dft", "known_error": "In our r²SCAN tests, work functions were 0.2 eV too low on average and up to 0.7 (37 faces of 16 crystals), and five elements' mean surface energies within 21% of measurement; compounds' are untested."}, "notes": ["The slab has no spin, so any moment that Co would take up at the face is left out.", "The surface stress is rough: in our test on one face of a metal, it went from 0.8 to 1.9 N/m with the mesh and the thickness.", "The cut breaks 14.1 Th–Ga (3.15 to 3.22 Å), 11.0 Th–Co (2.88 to 2.92 Å), 7.9 Co–Ga (2.55 to 2.76 Å), 6.3 Th–Th (3.61 Å) and 3.1 Ga–Ga (2.75 Å) bonds per nm², for the two new faces together.", "The slab's two sides differ, so its energy and stress are their means, and any pair of numbers is in the order of the terminations.", "The slab is bare and stoichiometric. A learned potential (PET-OMat) chose its cut and starting positions, from which r²SCAN relaxed it, with its middle held. A reconstruction may have been missed, and no other thickness was tried.", "The values leave out spin–orbit coupling.", "The remaining notes are on the crystal's structure and ground state.", "r²SCAN puts the magnetic metals Cr, Fe and Co too low in energy beside many of their compounds, so one that has been made can seem unstable, most of all where that element is among its competing phases."], "structure": {"cell": {"a": 6.957, "c": 3.979}, "sites": [["Th", "3f", 0.4199, 0, 0], ["Co", "1a", 0, 0, 0], ["Co", "2d", "1/3", "2/3", 0.5], ["Ga", "3g", 0.7715, 0, 0.5]], "relaxed_in": "r²SCAN", "starting_structure": "a calculated one from the Open Quantum Materials Database", "slab": {"atoms": 36, "thickness_A": 10.5, "surface_cell": {"a": 8.01, "b": 8.01, "gamma": 97.5}}}, "values": {"mean_surface_energy_J_per_m2": 1.37, "work_function_eV": [3.78, 3.28], "mean_tensile_surface_stress_averaged_over_directions_N_per_m": 1.7, "outer_atoms_move_out_from_slab_middle_A": [{"Ga": -0.12}, {"Co": -0.39}]}, "ground_state": {"method": "r²SCAN", "program": "dft", "energy_above_hull_meV_per_atom": 25, "magnetic_order": "none"}, "notes_on_the_results": {"notes": ["The remaining notes are on the crystal's structure and ground state.", "The crystal lies 25 meV per atom above another structure of this formula, one built by analogy with a form of CeCoGa, in space group C2/m."]}, "run_times": {"this_property": ["The learned potential PET-OMat, first guess at the structure, which DFT may not use (9 atoms): 12 s on 4 vCPUs (Intel Xeon).", "The learned potential PET-OMat, screening and relaxations of candidate slabs, 3 runs (at most 112 atoms): from 19 s (1 face) to 4.5 min (11 faces) on 16 vCPUs, summing to 5.4 min.", "r²SCAN relaxation in a fixed cell, 3 runs (cell with vacuum): from 66 s (27 atoms, 36 k-points, 5 steps) to 2.9 min (36 atoms, 25 k-points, 6 steps) on 16 vCPUs (Intel Xeon), summing to 5.8 min.", "r²SCAN single point, 3 runs (cell with vacuum): from 34 s (27 atoms, 64 k-points) to 2.3 min (36 atoms, 49 k-points) on 16 vCPUs (Intel Xeon), summing to 4.9 min.", "r²SCAN single point, 3 runs (9 atoms): from 64 s (1,088 k-points) to 4.0 min (1,225 k-points) on 4 vCPUs (Intel Xeon), summing to 8.0 min.", "Together these used 4.8 vCPU-hours.", "These runs were for 3 cuts of its faces together."]}}